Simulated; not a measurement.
{"formula": "ZnS", "space_group": "F-43m", "property": "a dopant's or impurity's charge states, levels and formation energy", "of": {"defect": "Bi on S's site"}, "series": ["Guests on S's site in ZnS (F-43m)", "Bi on S's site in different crystals"], "results": {"r²SCAN": {"method": {"name": "r²SCAN supercell at one k-point, searched from several starting structures in PBEsol, corrected for its size, and set against HSE06's band edges, with the energies of the states that are stable or nearly so from a larger supercell of 128 atoms", "program": "VASP 6.6.1 for the supercells and the alignment of the band edges, and our DFT code for the host's permittivities, gap in HSE06 and competing phases, with our own scripts for the search, the relaxations and the size correction", "known_error": "As it's run here, 23 levels of single acceptors were 0.20 eV from measured ones on average, or 48% of their mean depth, and mostly too deep. It gave no value for 1 more, which may be the harder ones. The tests of the method as it's run here weren't blind: the calculation, and our rules for which values count, were refined after results on those cases had been seen, though nothing was fitted to them. With earlier builds and no larger supercell, a blind test missed our pass mark on 15 acceptors, whose depths were 0.20 eV from measured ones on average (75% of the mean depth), and mostly too large. Formation energies were checked only for 8 interstitial 3d metals in Si, and were 0.43 eV (16%) from measured ones on average, and mostly too low.", "formation_energies": "They are VASP's, all lowered by 0.01 eV, which is our DFT code's difference from it on single points at a charge of 0, each with its own elements. That is because VASP's PAW files here are lighter."}, "values": {"host_band_gap_in_HSE06_eV": 3.38, "stable_charges": [2, 1, 0, -1], "transition_levels": [{"charges": "+2/+1", "above_valence_band_eV": 0.58, "below_conduction_band_eV": 2.79}, {"charges": "+1/0", "above_valence_band_eV": 1.22, "below_conduction_band_eV": 2.16}, {"charges": "0/-1", "above_valence_band_eV": 1.87, "below_conduction_band_eV": 1.51}], "formation_energy_with_fermi_level_at_valence_band_top_eV": {"+4": 1.08, "+3": 0.68, "+2": 0.42, "+1": 1.0, "0": 2.22, "-1": 4.09}, "formation_energy_with_fermi_level_in_mid_gap_eV": 2.22, "growth_for_these_energies": {"favours_the_defect": "most", "chemical_potentials_from_elements_at_0_K_eV": {"Bi": 0.0, "S": -1.97}, "in_equilibrium_with": ["elemental Bi", "elemental Zn"]}, "unpaired_electrons": {"+2": 3, "+1": 2, "0": 1, "-1": 0}, "capture_of_a_carrier": {"charge_before": -1, "captures": "hole", "zero_phonon_line_eV": 1.87, "relaxation_energy_eV": 0.36, "mean_phonon_energy_meV": 28, "huang_rhys_factor": 12.8, "classical_barrier_to_nonradiative_capture_eV": 1.61, "emission_peak_if_radiative_eV": 1.51, "emission_width_at_300_K_eV": 0.33}}, "bader_charges": {"method": "Bader's partition of r²SCAN's density in our DFT code, on VASP's structures and spins, in units of e. They are usually much smaller than formal charges.", "by_the_cell's_charge": {"+2": {"guest": 0.21, "atom_that_it_replaces": -0.97, "nearest_neighbours": [{"element": "Zn", "count": 4, "mean_charge": 0.87, "in_the_perfect_crystal": 0.97}]}, "+1": {"guest": -0.09, "atom_that_it_replaces": -0.97, "nearest_neighbours": [{"element": "Zn", "count": 4, "mean_charge": 0.82, "in_the_perfect_crystal": 0.97}]}, "0": {"guest": -0.36, "atom_that_it_replaces": -0.97, "nearest_neighbours": [{"element": "Zn", "count": 4, "mean_charge": 0.79, "in_the_perfect_crystal": 0.97}]}, "−1": {"guest": -0.6, "atom_that_it_replaces": -0.97, "nearest_neighbours": [{"element": "Zn", "count": 4, "mean_charge": 0.75, "in_the_perfect_crystal": 0.97}]}}}, "second_code": {"method": "Our DFT code repeated the stable states in r²SCAN as single points on VASP's structures and spins, with its own PAW files and its own energies of the elements. It then searched each for a lower electronic state, with the spin free and the atoms held. The structures, the band edges, any change in a larger supercell and any hydrogen-like estimate are taken from the first calculation, so those aren't checked.", "levels_above_valence_band": {"(+2/+1)": {"VASP_eV": 0.58, "dft_eV": 0.58, "difference_as_percent_of_the_gap": -0.1}, "(+1/0)": {"VASP_eV": 1.22, "dft_eV": 1.21, "difference_as_percent_of_the_gap": -0.1}, "(0/−1)": {"VASP_eV": 1.87, "dft_eV": 1.85, "difference_as_percent_of_the_gap": -0.5}}, "formation_energy_from_the_elements_in_mid_gap": {"VASP_eV": 4.2, "dft_eV": 4.18, "difference_as_percent": -0.4}, "search_by_charge": {"+2": "It found no state more than 0.05 eV lower.", "+1": "It found no state more than 0.05 eV lower.", "0": "It found no state more than 0.05 eV lower.", "−1": "It found no state more than 0.05 eV lower."}}, "g0w0": {"method": "Our DFT code ran G₀W₀ from r²SCAN, without spin–orbit coupling, on the host's own cell, with a k-mesh of 4×4×4, and on the defect's closed shells, with the supercell's 54 sites and one k-point. A closed shell's quasiparticle gives the level with the atoms held, and our own code corrects that for the cell's size, taking its charge as a point. VASP's energy of the relaxation that follows is added where an electron leaves, and subtracted where one arrives. A level that takes several electrons at once is the mean of its steps. These levels weren't converged in the cell's size or checked against measurements, and a d or f level can depend strongly on the functional from which G₀W₀ starts.", "host's_gap_eV": 3.76, "levels": {"(0/−1)": {"r²SCAN's_level_as_percent_of_HSE06's_gap": 55, "G₀W₀'s_level_above_its_valence_band_eV": 2.06, "as_percent_of_its_gap": 55, "steps": [{"from_charge": -1, "to_charge": 0, "G₀W₀'s_level_with_the_atoms_held_eV": 1.88, "r²SCAN's_relaxation_energy_eV": 0.36, "change_in_a_larger_supercell_eV": -0.18}]}}}}, "HSE06": {"method": {"name": "HSE06 supercell at one k-point, with the atoms relaxed from where r²SCAN left them after a search in PBEsol, and corrected for its size, with r²SCAN's changes of energy in a larger supercell of 128 atoms", "program": "Our DFT code, after the semilocal runs in VASP 6.6.1, with our own scripts for the search, the relaxations and the size correction", "known_error": "As it's run here, 22 levels of single acceptors were 0.12 eV from measured ones on average, or 29% of their mean depth. It gave no value for 2 more, which may be the harder ones. The tests of the method as it's run here weren't blind: the calculation, and our rules for which values count, were refined after results on those cases had been seen, though nothing was fitted to them."}, "values": {"host_band_gap_eV": 3.38, "stable_charges": [2, 1, 0, -1], "transition_levels": [{"charges": "+2/+1", "above_valence_band_eV": 0.53, "below_conduction_band_eV": 2.85}, {"charges": "+1/0", "above_valence_band_eV": 1.16, "below_conduction_band_eV": 2.22}, {"charges": "0/-1", "above_valence_band_eV": 1.79, "below_conduction_band_eV": 1.58}], "capture_of_a_carrier": {"charge_before": -1, "captures": "hole", "zero_phonon_line_eV": 1.79, "relaxation_energy_eV": 0.39, "mean_phonon_energy_meV": 28, "huang_rhys_factor": 13.8, "classical_barrier_to_nonradiative_capture_eV": 1.27, "emission_peak_if_radiative_eV": 1.41, "emission_width_at_300_K_eV": 0.35}}}, "DD-RSH-CAM": {"method": {"name": "DD-RSH-CAM supercell at one k-point, with the atoms relaxed from where r²SCAN left them after a search in PBEsol, and corrected for its size, with r²SCAN's changes of energy in a larger supercell of 128 atoms", "program": "Our DFT code, after the semilocal runs in VASP 6.6.1, with our own scripts for the search, the relaxations and the size correction", "known_error": "As it's run here, 20 levels of single acceptors were 0.53 eV from measured ones on average, or 122% of their mean depth, and mostly too deep. We count that as a miss. It gave no value for 4 more, which may be the harder ones. The tests of the method as it's run here weren't blind: the calculation, and our rules for which values count, were refined after results on those cases had been seen, though nothing was fitted to them."}, "values": {"host_band_gap_eV": 4.09, "stable_charges": [3, 2, 1, 0, -1], "transition_levels": [{"charges": "+3/+2", "above_valence_band_eV": 0.45, "below_conduction_band_eV": 3.65}, {"charges": "+2/+1", "above_valence_band_eV": 0.96, "below_conduction_band_eV": 3.13}, {"charges": "+1/0", "above_valence_band_eV": 1.58, "below_conduction_band_eV": 2.51}, {"charges": "0/-1", "above_valence_band_eV": 2.25, "below_conduction_band_eV": 1.85}], "capture_of_a_carrier": {"charge_before": -1, "captures": "hole", "zero_phonon_line_eV": 2.25, "relaxation_energy_eV": 0.43, "mean_phonon_energy_meV": 28, "huang_rhys_factor": 15.1, "classical_barrier_to_nonradiative_capture_eV": 1.94, "emission_peak_if_radiative_eV": 1.82, "emission_width_at_300_K_eV": 0.37}}}}, "agreement": "The functionals r²SCAN, HSE06 and DD-RSH-CAM agree that this defect can turn positive (a donor level) or negative (an acceptor level), but not on its charges: in r²SCAN and HSE06 it is stable at a charge of +2, +1, 0 and −1; in DD-RSH-CAM at +3, +2, +1, 0 and −1. A level counts here however deep it is, and needn't dope the crystal. Of the levels that can be compared, (+2/+1) differs most: r²SCAN, HSE06 and DD-RSH-CAM put it 17%, 16% and 23% of the way up their gaps, and differ by 7% of the gap. These results aren't independent: the hybrids start from r²SCAN's structures and spins, or from each other's, and try no other charge, and r²SCAN takes HSE06's band edges.", "formation_energy_from_the_elements_in_mid_gap": {"about": "The guest comes from its element at 0 K, and any atom that it replaces returns to its own, so no compound limits their chemical potentials. The Fermi level is in the middle of HSE06's gap, and each method has its own lowest charge there. The elements have r²SCAN's structures and magnetic orders in each method, but for weak moments and moves worth under 0.05 eV, and any change that r²SCAN found in a larger supercell is added in each. Unless it's noted otherwise, the r²SCAN and rev-vdW-DF2 values are VASP's, shifted by our DFT code's difference from it on single points in r²SCAN. The HSE06 value comes from the same code and supercells as its levels, with no dispersion forces. The rev-vdW-DF2 value comes from single points in VASP on r²SCAN's structures and spins, at each charge within 0.5 eV of the lowest in r²SCAN. HSE06's and rev-vdW-DF2's formation energies haven't been checked against measurements.", "r²SCAN": {"program": "VASP, shifted towards our DFT code", "charge": 0, "energy_eV": 4.18}, "HSE06": {"program": "our DFT code", "charge": 0, "energy_eV": 4.33, "by_charge_with_fermi_level_at_valence_band_top_eV": {"+2": 2.65, "+1": 3.18, "0": 4.33, "−1": 6.13}}, "rev-vdW-DF2": {"program": "VASP, shifted towards our DFT code", "charge": 0, "energy_eV": 4.07}, "agreement": {"on_the_sign": "they agree", "spread_eV": 0.26, "spread_as_percent_of_the_mean_size": 6}}, "explaining_quantities": {"about": "These are for the first supercell, and the charges that came out stable, except those whose energy is only an estimate. Each functional relaxes from the last one's structure, and stops once it's predicted to gain under 8 meV more (16 in r²SCAN, after its first step), so distances may be a few hundredths of an Å off its own minimum, or still the last one's. One k-point can split bonds that should be equal, by as much as 6% for a soft centre in a narrow gap, and so a splitting of that size doesn't show a real distortion. A guest's move off its site may be false too. Orbitals are Kohn–Sham ones at the supercell's one k-point, which misses the band edges, and count from that functional's own valence-band top with no correction for the cell's charge, so they aren't transition levels. The nearest atoms needn't all be bonded.", "host_band_edges_on_r²SCAN's_structure_with_the_mean_potentials_aligned": {"r²SCAN": {"valence_band_top_eV": 0.0, "conduction_band_bottom_eV": 2.7}, "HSE06": {"valence_band_top_eV": -0.45, "conduction_band_bottom_eV": 2.92}}, "host_static_permittivity_in_r²SCAN_principal_values": [8.5, 8.5, 8.5], "r²SCAN": {"moments_and_shares": "within VASP's atomic spheres", "nearest_atoms_of_the_replaced_atom_Å": {"Zn": [2.33, 2.33, 2.34, 2.34]}, "by_charge": {"+2": {"nearest_atoms_Å": {"Zn": [2.83, 2.83, 2.84, 2.85]}, "guest_off_its_site_Å": 0.02, "largest_move_of_a_host_atom_Å": 0.5, "the_cell's_moment_μB": 3, "moment_on_the_guest_μB": 1.38, "highest_filled_orbital": {"eV": 0.12, "percent_on_the_guest": 34}, "lowest_empty_orbital": {"eV": 0.89, "percent_on_the_guest": 58}}, "+1": {"no_atom_moved_in_this_functional": true, "nearest_atoms_Å": {"Zn": [2.6, 2.63, 2.74, 2.74]}, "guest_off_its_site_Å": 0.02, "largest_move_of_a_host_atom_Å": 0.39, "the_cell's_moment_μB": 2, "moment_on_the_guest_μB": 0.87, "highest_filled_orbital": {"eV": 0.41, "percent_on_the_guest": 49}, "lowest_empty_orbital": {"eV": 1.09, "percent_on_the_guest": 51}}, "0": {"no_atom_moved_in_this_functional": true, "nearest_atoms_Å": {"Zn": [2.54, 2.54, 2.63, 2.63]}, "guest_off_its_site_Å": 0.02, "largest_move_of_a_host_atom_Å": 0.3, "the_cell's_moment_μB": 1, "moment_on_the_guest_μB": 0.42, "highest_filled_orbital": {"eV": 0.93, "percent_on_the_guest": 47}, "lowest_empty_orbital": {"eV": 1.5, "percent_on_the_guest": 50}}, "-1": {"no_atom_moved_in_this_functional": true, "nearest_atoms_Å": {"Zn": [2.51, 2.51, 2.52, 2.52]}, "guest_off_its_site_Å": 0.03, "largest_move_of_a_host_atom_Å": 0.2, "the_cell's_moment_μB": 0, "highest_filled_orbital": {"eV": 1.37, "percent_on_the_guest": 45}, "lowest_empty_orbital": {"eV": 3.69, "percent_on_the_guest": 1}}}}, "HSE06": {"moments_and_shares": "Hirshfeld's and Voronoi's, in our DFT code", "nearest_atoms_of_the_replaced_atom_Å": {"Zn": [2.33, 2.33, 2.34, 2.34]}, "by_charge": {"+2": {"nearest_atoms_Å": {"Zn": [2.84, 2.84, 2.86, 2.87]}, "guest_off_its_site_Å": 0.02, "largest_move_of_a_host_atom_Å": 0.52, "the_cell's_moment_μB": 3, "moment_on_the_guest_μB": 1.63, "highest_filled_orbital": {"eV": 0.17, "percent_on_the_guest": 33}, "lowest_empty_orbital": {"eV": 1.55, "percent_on_the_guest": 47}}, "+1": {"nearest_atoms_Å": {"Zn": [2.6, 2.65, 2.8, 2.81]}, "guest_off_its_site_Å": 0.07, "largest_move_of_a_host_atom_Å": 0.43, "the_cell's_moment_μB": 2, "moment_on_the_guest_μB": 1.01, "highest_filled_orbital": {"eV": 0.61, "percent_on_the_guest": 39}, "lowest_empty_orbital": {"eV": 1.85, "percent_on_the_guest": 43}}, "0": {"nearest_atoms_Å": {"Zn": [2.54, 2.54, 2.65, 2.66]}, "guest_off_its_site_Å": 0.05, "largest_move_of_a_host_atom_Å": 0.31, "the_cell's_moment_μB": 1, "moment_on_the_guest_μB": 0.47, "highest_filled_orbital": {"eV": 1.08, "percent_on_the_guest": 37}, "lowest_empty_orbital": {"eV": 2.19, "percent_on_the_guest": 40}}, "-1": {"no_atom_moved_in_this_functional": true, "nearest_atoms_Å": {"Zn": [2.51, 2.51, 2.52, 2.52]}, "guest_off_its_site_Å": 0.03, "largest_move_of_a_host_atom_Å": 0.2, "the_cell's_moment_μB": 0, "highest_filled_orbital": {"eV": 1.48, "percent_on_the_guest": 35}, "lowest_empty_orbital": {"eV": 4.41, "percent_on_the_guest": 0}}}}, "DD-RSH-CAM": {"moments_and_shares": "Hirshfeld's and Voronoi's, in our DFT code", "nearest_atoms_of_the_replaced_atom_Å": {"Zn": [2.33, 2.33, 2.34, 2.34]}, "by_charge": {"+3": {"nearest_atoms_Å": {"Zn": [2.69, 2.88, 3.0], "S": [2.69, 2.71]}, "guest_off_its_site_Å": 1.06, "largest_move_of_a_host_atom_Å": 0.97, "the_cell's_moment_μB": 0, "highest_filled_orbital": {"eV": 0.49, "percent_on_the_guest": 43}, "lowest_empty_orbital": {"eV": 2.79, "percent_on_the_guest": 41}}, "+2": {"nearest_atoms_Å": {"Zn": [2.86, 2.86, 2.88, 2.88]}, "guest_off_its_site_Å": 0.02, "largest_move_of_a_host_atom_Å": 0.54, "the_cell's_moment_μB": 3, "moment_on_the_guest_μB": 1.68, "highest_filled_orbital": {"eV": 0.25, "percent_on_the_guest": 37}, "lowest_empty_orbital": {"eV": 2.21, "percent_on_the_guest": 48}}, "+1": {"nearest_atoms_Å": {"Zn": [2.62, 2.66, 2.8, 2.8]}, "guest_off_its_site_Å": 0.04, "largest_move_of_a_host_atom_Å": 0.44, "the_cell's_moment_μB": 2, "moment_on_the_guest_μB": 1.04, "highest_filled_orbital": {"eV": 0.8, "percent_on_the_guest": 41}, "lowest_empty_orbital": {"eV": 2.48, "percent_on_the_guest": 44}}, "0": {"nearest_atoms_Å": {"Zn": [2.55, 2.55, 2.65, 2.65]}, "guest_off_its_site_Å": 0.04, "largest_move_of_a_host_atom_Å": 0.31, "the_cell's_moment_μB": 1, "moment_on_the_guest_μB": 0.49, "highest_filled_orbital": {"eV": 1.25, "percent_on_the_guest": 39}, "lowest_empty_orbital": {"eV": 2.84, "percent_on_the_guest": 41}}, "-1": {"no_atom_moved_in_this_functional": true, "nearest_atoms_Å": {"Zn": [2.51, 2.51, 2.52, 2.52]}, "guest_off_its_site_Å": 0.03, "largest_move_of_a_host_atom_Å": 0.2, "the_cell's_moment_μB": 0, "highest_filled_orbital": {"eV": 1.68, "percent_on_the_guest": 37}, "lowest_empty_orbital": {"eV": 5.16, "percent_on_the_guest": 0}}}}}, "structure": {"host": {"relaxed_in": "r²SCAN", "relaxed_by": "our DFT code", "cell": {"a": 5.39}, "sites": [["Zn", "4a", 0, 0, 0], ["S", "4c", 0.25, 0.25, 0.25]], "starting_structure": "a measured one from the Crystallography Open Database"}, "defect_in_r²SCAN": {"supercell_vectors_Å": [[-8.085, 0.0, 8.085], [0.0, 8.085, 8.085], [-8.085, 8.085, 0.0]], "the_16_nearest_atoms_from_the_guest_by_charge_Å": {"+2": [["Zn", -1.64, 1.62, 1.64], ["Zn", 1.64, 1.62, -1.64], ["Zn", -1.63, -1.66, -1.63], ["Zn", 1.64, -1.66, 1.64], ["S", -0.03, 2.7, -2.72], ["S", -2.72, 2.7, -0.03], ["S", 0.03, 2.7, 2.73], ["S", -2.71, 0.01, -2.71], ["S", 2.73, 2.7, 0.03], ["S", 2.72, 0.01, 2.72], ["S", -2.72, -0.05, 2.73], ["S", 2.73, -0.05, -2.72], ["S", 0.04, -2.74, -2.71], ["S", -2.71, -2.74, 0.04], ["S", -0.03, -2.74, 2.72], ["S", 2.72, -2.74, -0.03]], "+1": [["Zn", 1.53, -1.42, 1.55], ["Zn", -1.56, -1.42, -1.57], ["Zn", 1.55, 1.62, -1.58], ["Zn", -1.58, 1.61, 1.56], ["S", -2.72, -2.69, 0.0], ["S", 0.0, -2.69, -2.72], ["S", 2.72, -2.69, 0.0], ["S", 0.0, -2.7, 2.72], ["S", 2.71, 0.0, -2.72], ["S", -2.72, 0.0, 2.71], ["S", 2.72, 2.74, 0.03], ["S", 0.03, 2.74, 2.72], ["S", -2.73, 2.75, -0.04], ["S", -0.04, 2.75, -2.74], ["S", 2.76, 0.05, 2.76], ["S", -2.77, 0.06, -2.77]], "0": [["Zn", -1.47, -1.45, -1.48], ["Zn", 1.47, -1.45, 1.48], ["Zn", -1.46, 1.62, 1.47], ["Zn", 1.47, 1.62, -1.47], ["S", 2.69, 0.03, -2.69], ["S", -2.69, 0.03, 2.69], ["S", 2.73, -2.72, 0.0], ["S", -2.73, -2.72, 0.01], ["S", 0.01, -2.72, -2.73], ["S", -0.01, -2.72, 2.74], ["S", -2.73, 0.02, -2.73], ["S", 2.73, 0.02, 2.74], ["S", -2.74, 2.77, -0.03], ["S", 2.75, 2.77, 0.04], ["S", -0.04, 2.77, -2.74], ["S", 0.04, 2.77, 2.75]], "-1": [["Zn", -1.46, 1.43, 1.46], ["Zn", 1.46, 1.43, -1.45], ["Zn", -1.44, -1.47, -1.44], ["Zn", 1.44, -1.47, 1.44], ["S", 0.0, 2.71, -2.73], ["S", -2.74, 2.71, 0.0], ["S", -2.73, -0.03, -2.73], ["S", 0.0, 2.71, 2.75], ["S", 2.75, 2.71, 0.01], ["S", 2.73, -0.03, 2.73], ["S", 2.75, -0.04, -2.74], ["S", -2.74, -0.04, 2.75], ["S", 0.01, -2.77, -2.73], ["S", 2.74, -2.76, 0.0], ["S", -0.01, -2.76, 2.74], ["S", -2.74, -2.77, 0.02]]}}}, "notes": {"on all the methods": ["Charges from +5 to −1 were calculated, in a supercell of 54 atoms whose images lie 11.4 Å apart. There, at one mean-value k-point, away from Γ, VASP relaxed 70 defect structures with PBEsol, and then, with r²SCAN, the best at each charge that the defect held. A relaxation stops, often at its first step in the second functional, once it is predicted to gain under 4 meV more in the first or 8 meV in the second (16 after its first step), and that gain is counted. One that runs out of steps may have up to 50 meV left. The size correction (after Kumagai and Oba) uses a static permittivity of 8.5. Of the structures in PBEsol, 32 began from random distortions, at charges of +4, +3, +2, +1, 0 and −1. Where PBEsol left other forms near the best there, the lowest few were relaxed in r²SCAN too. Last, seven in PBEsol began from the best structure of a nearby charge. That stage, with its finds carried to nearby charges, lowered the first supercell's own state by 0.12 eV at +3.", "Spin–orbit coupling is left out, and could move a level in the 6p shell of Bi by half an eV or more, though hardly one in its 6s shell.", "Only the nearest neighbours are listed, so longer bonds may be left out.", "Every value leaves out spin–orbit coupling, which in r²SCAN narrows the host's gap by 0.02 eV (1%).", "The host was relaxed with its symmetry kept. On a coarser k-mesh that both codes took, VASP's gap with the supercell's PAW files differs from our DFT code's in HSE06 by −0.023 eV (−0.7%), and in DD-RSH-CAM by −0.018 eV (−0.4%).", "DD-RSH-CAM's share of exact exchange comes from the electronic permittivity in r²SCAN, and wasn't made self-consistent. Fitted to the screening in the random-phase approximation on r²SCAN's bands, its inverse range is 1.30 Å⁻¹.", "The search can still miss a lower structure. In 91 settled defects of a random sample, twelve further random starting structures at each charge that they held lowered the least energy at some Fermi level by over 0.1 eV in 11, in r²SCAN's first supercell. The median of those falls was 0.4 eV (17% of the gap), and the largest 1.9 eV. Counting unstable charges too, 27 of 424 states fell by over 0.1 eV. This record's values include no such further random structures.", "At a charge of +3, the stage with random starts replaced the search's earlier state, for a gain of under 0.5 eV. That earlier state didn't go on to any larger supercell or hybrid, where it could be the lower. ", "To scale any error here, 0.1 eV is 3% of this crystal's gap in HSE06. The tests and other runs of ours that the methods' notes cite mostly used earlier builds of the programs."], "on r²SCAN": ["Aligned by the mean electrostatic potential, HSE06's valence-band top lies 0.45 eV below r²SCAN's, and its conduction-band bottom 0.22 eV above r²SCAN's, whose gap is 2.70 eV with the supercell's settings. Unless it is said below, a deep level stays put while those edges move, so its depth changes by that edge's shift.", "With r²SCAN, VASP also relaxed the states that are stable or nearly so in a larger supercell, of 128 atoms whose images lie 15.2 Å apart, and corrected them likewise. That changed their energies by +0.14 eV at +3, −0.04 eV at +2, +0.04 eV at +1, −0.02 eV at 0 and −0.20 eV at −1. The results include those changes, while the structures and the relaxation that follows a capture are the first cell's. Any other charge takes the change of the nearest one that was repeated. Counting from the valence-band top, the first cell alone gave (+2/+1) at 0.50 eV; (+1/0) at 1.27 eV; (0/−1) at 2.05 eV. A still larger cell might move (0/−1) by up to as much again, either way.", "At a charge of −1, it has 4 Zn at 2.51 Å, where S had 4 Zn at 2.33 Å. At a charge of 0, with one unpaired electron and 53% of the atoms' spin on one Bi, it has 4 Zn at 2.54 to 2.63 Å, where S had 4 Zn at 2.33 Å. At a charge of +1, with two unpaired electrons and 56% of the atoms' spin on one Bi, it has 4 Zn at 2.60 to 2.74 Å, where S had 4 Zn at 2.33 Å. At a charge of +2, with three unpaired electrons and 62% of the atoms' spin on one Bi, it has 4 Zn at 2.84 Å, where S had 4 Zn at 2.33 Å.", "At a charge of +3 it or the atoms near it can rearrange, but the best such structure that was found misses being stable by 0.26 eV where it comes nearest: it has 3 Zn at 2.68 to 2.94 Å and 2 S at 2.74 to 2.80 Å, where S had 4 Zn at 2.33 Å (of which 1 Zn is now 3.81 Å away), and lies 1.0 Å off the site, and 2 Zn atoms have moved 0.8 to 0.9 Å away from the defect's site.", "At a charge of −1 the defect can capture a hole from the valence-band top, which frees 1.87 eV. The atoms then move, by 2.2 amu^½ Å in mass-weighted distance, and give 0.36 eV to phonons, so the emission peaks at 1.51 eV. Of that relaxation, 0.13 eV is the correction for the cell's size, mostly for the ions' polarisation beyond it. The motion and its forces are only those within the cell. By the forces that set off that motion, the phonons' mean energy is 28 meV, and so the Huang–Rhys factor is 13. That makes the band 0.23 eV wide at half its height in the cold, and 0.33 eV at 300 K. The two states' parabolas cross 1.6 eV up, which is the classical barrier to capture without light. Any error in HSE06's gap passes into these energies. Stiff modes rule the phonons' mean energy, so the Huang–Rhys factor is a lower bound. In our tests of an earlier version of this method in GaN, emission peaks were 0.15 to 0.9 eV too low, or 4 to 26% of its gap.", "With the Fermi level at the valence-band top, the formation energy is 1.53 eV at a charge of +5. By these runs that charge is never stable, and in a larger cell the defect may not keep it.", "The size correction reaches 3.4 eV in the first supercell, so the energy at a charge of +4 and +3 is less sure. HSE06 often makes so wide a gap too narrow, by a few tenths of an eV or, in the widest, by over 2 eV, so levels may lie further from one edge or both than is given, and one just inside the true gap may be missed. The edges' error also passes into the formation energies of charged states, and of those with a shallow or localised carrier.", "The chemical potentials rest on energies at 0 K in r²SCAN, by our DFT code, of the elements, the host and any competing phases, each relaxed within its symmetry and searched for lower magnetic states in small cells. Those phases were picked from lists of known and predicted crystals by earlier calculations and learned potentials' estimates, so one may have been missed. Unmeasured cells that seem to be only the host with a little of the guest weren't counted."], "on HSE06": ["Our DFT code then relaxed the perfect cell and nine of the defect's structures in HSE06, on the same lattice. The perfect cell's atoms hardly moved. The valence-band top is the perfect cell's highest level, moved by HSE06's step from its k-point to the true top, and the gap of 3.4 eV is HSE06's by our DFT code.", "At each structure's end our DFT code searched for a lower electronic state, with the net spin free. The atoms were held in that search, so it can miss a state that is lower only once they have moved. For the states that count it found none more than 0.03 eV lower.", "With r²SCAN, VASP also relaxed the states that are stable or nearly so in a larger supercell, of 128 atoms whose images lie 15.2 Å apart, and corrected them likewise. That changed their energies by +0.14 eV at +3, −0.04 eV at +2, +0.04 eV at +1, −0.02 eV at 0 and −0.20 eV at −1. HSE06 wasn't run in that cell, and its energies at those charges are given the same changes. A still larger cell might move a level by up to as much again, either way. Any other charge takes the change of the nearest one that was repeated.", "As the Fermi level rises through the gap, the defect's charge goes from +2 to +1, then 0, then −1. (+2/+1) lies 0.53 eV above the valence-band top and 2.85 eV below the conduction-band bottom. (+1/0) lies 1.16 eV above the valence-band top and 2.22 eV below the conduction-band bottom. (0/−1) lies 1.79 eV above the valence-band top and 1.58 eV below the conduction-band bottom.", "Counting from the valence-band top, the study from r²SCAN's energies, in the same gap, has (+2/+1) at 0.58 eV; (+1/0) at 1.22 eV; (0/−1) at 1.87 eV.", "At a charge of −1, it has 4 Zn at 2.51 Å, where S had 4 Zn at 2.33 Å. At a charge of 0, with one unpaired electron and 47% of the atoms' spin on one Bi, it has 4 Zn at 2.54 to 2.66 Å, where S had 4 Zn at 2.33 Å. At a charge of +1, with two unpaired electrons and 51% of the atoms' spin on one Bi, it has 4 Zn at 2.60 to 2.81 Å, where S had 4 Zn at 2.33 Å. At a charge of +2, with three unpaired electrons and 54% of the atoms' spin on one Bi, it has 4 Zn at 2.85 Å, where S had 4 Zn at 2.33 Å.", "At a charge of +3 it can rearrange, but the best such structure that was found misses being stable by 0.01 eV where it comes nearest: it has 2 S at 2.69 to 2.73 Å and 3 Zn at 2.72 to 2.96 Å, where S had 4 Zn at 2.33 Å (of which 1 Zn is now 3.85 Å away), and lies 1.0 Å off the site, and 2 Zn atoms have moved 0.9 Å away from the defect's site.", "The defect's own relaxation in HSE06 gained 0.01 eV at +5, 0.02 eV at +4, 0.03 eV at +3, 0.01 eV at +2, 0.01 eV at +1, 0.00 eV at 0 and 0.00 eV at −1.", "At a charge of −1 the defect can capture a hole from the valence-band top, which frees 1.79 eV. The atoms then move, by 2.7 amu^½ Å in mass-weighted distance, and give 0.39 eV to phonons, so the emission peaks at 1.41 eV. Of that relaxation, 0.13 eV is the correction for the cell's size, mostly for the ions' polarisation beyond it. The motion and its forces are only those within the cell. By the forces that set off that motion, the phonons' mean energy is 28 meV, and so the Huang–Rhys factor is 14. That makes the band 0.25 eV wide at half its height in the cold, and 0.35 eV at 300 K. The two states' parabolas cross 1.3 eV up, which is the classical barrier to capture without light. Any error in HSE06's gap passes into these energies. Stiff modes rule the phonons' mean energy, so the Huang–Rhys factor is a lower bound. This hybrid's light, as it's calculated here, wasn't checked against measurement.", "HSE06 often makes so wide a gap too narrow, by a few tenths of an eV or, in the widest, by over 2 eV, so levels may lie further from one edge or both than is given, and one just inside the true gap may be missed."], "on DD-RSH-CAM": ["Our DFT code then relaxed the perfect cell and nine of the defect's structures in DD-RSH-CAM, on the same lattice. The perfect cell's atoms hardly moved. The valence-band top is the perfect cell's highest level, moved by DD-RSH-CAM's step from its k-point to the true top, and the gap of 4.1 eV is DD-RSH-CAM's by our DFT code. DD-RSH-CAM's share of exact exchange falls from 100% at short range to 18% at long range, which is the inverse of the crystal's electronic permittivity, and is half way between at 0.4 Å.", "At each structure's end our DFT code searched for a lower electronic state, with the net spin free. The atoms were held in that search, so it can miss a state that is lower only once they have moved. For the states that count it found none more than 0.03 eV lower.", "With r²SCAN, VASP also relaxed the states that are stable or nearly so in a larger supercell, of 128 atoms whose images lie 15.2 Å apart, and corrected them likewise. That changed their energies by +0.14 eV at +3, −0.04 eV at +2, +0.04 eV at +1, −0.02 eV at 0 and −0.20 eV at −1. DD-RSH-CAM wasn't run in that cell, and its energies at those charges are given the same changes. A still larger cell might move a level by up to as much again, either way. Any other charge takes the change of the nearest one that was repeated.", "As the Fermi level rises through the gap, the defect's charge goes from +3 to +2, then +1, then 0, then −1. (+3/+2) lies 0.45 eV above the valence-band top and 3.65 eV below the conduction-band bottom. (+2/+1) lies 0.96 eV above the valence-band top and 3.13 eV below the conduction-band bottom. (+1/0) lies 1.58 eV above the valence-band top and 2.51 eV below the conduction-band bottom. (0/−1) lies 2.25 eV above the valence-band top and 1.85 eV below the conduction-band bottom.", "Counting from the valence-band top, the study from r²SCAN's energies, in HSE06's gap of 3.4 eV, has (+2/+1) at 0.58 eV; (+1/0) at 1.22 eV; (0/−1) at 1.87 eV. That puts (+2/+1) 2.79 eV, (+1/0) 2.16 eV and (0/−1) 1.51 eV below HSE06's conduction-band bottom.", "At a charge of −1, it has 4 Zn at 2.51 Å, where S had 4 Zn at 2.33 Å. At a charge of 0, with one unpaired electron and 49% of the atoms' spin on one Bi, it has 4 Zn at 2.55 to 2.65 Å, where S had 4 Zn at 2.33 Å. At a charge of +1, with two unpaired electrons and 52% of the atoms' spin on one Bi, it has 4 Zn at 2.62 to 2.80 Å, where S had 4 Zn at 2.33 Å. At a charge of +2, with three unpaired electrons and 56% of the atoms' spin on one Bi, it has 4 Zn at 2.87 Å, where S had 4 Zn at 2.33 Å. At a charge of +3, it has 3 Zn at 2.69 to 3.00 Å and 2 S at 2.70 Å, where S had 4 Zn at 2.33 Å (of which 1 Zn is now 3.84 Å away), and lies 1.1 Å off the site, and 2 Zn atoms have moved 0.9 to 1.0 Å away from the defect's site.", "At a charge of +5 it can rearrange, but the best such structure that was found misses being stable by 0.08 eV where it comes nearest: it has 3 S at 2.57 Å, where S had 4 Zn at 2.33 Å (of which 4 Zn are now 3.14 to 4.35 Å away), and lies 1.6 Å off the site, and 3 Zn atoms have moved 0.9 Å away from the defect's site.", "The defect's own relaxation in DD-RSH-CAM gained 0.04 eV at +5, 0.06 eV at +4, 0.08 eV at +3, 0.02 eV at +2, 0.03 eV at +1, 0.01 eV at 0 and 0.00 eV at −1.", "At a charge of −1 the defect can capture a hole from the valence-band top, which frees 2.25 eV. The atoms then move, by 2.8 amu^½ Å in mass-weighted distance, and give 0.43 eV to phonons, so the emission peaks at 1.82 eV. Of that relaxation, 0.13 eV is the correction for the cell's size, mostly for the ions' polarisation beyond it. The motion and its forces are only those within the cell. By the forces that set off that motion, the phonons' mean energy is 28 meV, and so the Huang–Rhys factor is 15. That makes the band 0.26 eV wide at half its height in the cold, and 0.37 eV at 300 K. The two states' parabolas cross 1.9 eV up, which is the classical barrier to capture without light. Any error in DD-RSH-CAM's gap passes into these energies. Stiff modes rule the phonons' mean energy, so the Huang–Rhys factor is a lower bound. This hybrid's light, as it's calculated here, wasn't checked against measurement."]}, "run_times": ["HSE06 single point, with a search for lower states, in our DFT code, 2 runs (54 atoms): 116 to 266 s each on 8 vCPUs (AMD EPYC, Intel Xeon).", "HSE06 relaxation, with a search for lower states, in our DFT code, 11 runs (54 atoms): 53 to 912 s each on 8 vCPUs (AMD EPYC, Intel Xeon).", "HSE06 band edges of the host in our DFT code (2 atoms): 4 s on 16 vCPUs (AMD EPYC).", "DD-RSH-CAM single point, with a search for lower states, in our DFT code, 2 runs (54 atoms): 165 to 273 s each on 8 vCPUs (AMD EPYC).", "DD-RSH-CAM relaxation, with a search for lower states, in our DFT code, 11 runs (54 atoms): 70 to 824 s each on 8 vCPUs (AMD EPYC, Intel Xeon).", "DD-RSH-CAM band edges of the host in our DFT code (2 atoms): 7 s on 16 vCPUs (AMD EPYC).", "HSE06 single point of a reference in our DFT code, 2 runs (2 to 32 atoms): 16 to 44 s each on 8 vCPUs (AMD EPYC).", "r²SCAN single point, with a search for lower states, in our DFT code, 5 runs (54 atoms): 29 to 119 s each on 8 vCPUs (AMD EPYC, Intel Xeon).", "r²SCAN single point of a reference in our DFT code, 2 runs (2 to 32 atoms): 5 to 6 s each on 8 vCPUs (AMD EPYC).", "G₀W₀ of the host in our DFT code (2 atoms): 7 s on 16 vCPUs (AMD EPYC).", "G₀W₀ of a doped supercell in our DFT code (54 atoms): 189 s on 16 vCPUs (AMD EPYC)."]}